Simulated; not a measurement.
{"formula": "Sr5Ni2Sb", "space_group": "I4/mcm", "property": "relaxed structure and formation energy", "method": {"name": "r²SCAN", "program": "dft", "known_error": "On alloys and other crystals with few anions or none in our tests, it missed measured formation enthalpies by 0.05 eV per atom and volumes by 1.5% on average. Its competing phases and elements may have used any of our builds. Put on one zero, their energies agreed within 0.13 meV per atom in nine of ten, but about one magnetic run in fifty ended in another state."}, "notes": ["A learned potential took the relaxation's first steps, and DFT finished it. No distortion of lower symmetry was looked for, except any that an order of spins or orbitals brings, so the crystal may be unstable against one.", "The values with spin–orbit coupling rest on a further run, with no atom moved and the spins started along c. All the others leave it out.", "The hull is built from a list of measured and predicted phases of these elements, in the same method. Most of those were relaxed by a learned potential and then loosely by DFT, which in a few left the potential's cell as it was.", "In our tests the cohesive energies of 22 transition metals missed by 0.4 eV per atom on average, and a compound carries its elements' errors in proportion.", "The states at the Fermi level are averaged over about 0.1 eV.", "A label such as Sr1 counts that element's sites, in the structure's order.", "Our list of phases has no other structure of this formula, so none was compared."], "caution": "Some of these results are doubtful; see the notes after them.", "structure": {"cell": {"a": 8.203, "c": 15.385}, "sites": [["Sr", "4c", 0, 0, 0], ["Sr", "16l", 0.1734, 0.6734, 0.136], ["Ni", "8h", 0.4011, 0.9011, 0], ["Sb", "4a", 0, 0, 0.25]], "relaxed_in": "r²SCAN", "before_relaxation": {"source": "a calculated one, made by putting other elements into a structure from the Materials Project or the Crystallography Open Database and relaxing it with the learned potential PET-OMat", "space_group": "I4/mcm", "cell": {"a": 8.212, "c": 15.364}, "sites": [["Sr", "4c", 0, 0, 0], ["Sr", "16l", 0.1727, 0.6727, 0.1363], ["Ni", "8h", 0.3984, 0.8984, 0], ["Sb", "4a", 0, 0, 0.25]]}}, "values": {"formation_energy_eV_per_atom": -0.325, "energy_above_hull_meV_per_atom": 100, "cohesive_energy_eV_per_atom": 2.93, "band_gap_eV": 0.0, "states_at_fermi_level_per_eV_per_atom": 0.67, "unenhanced_sommerfeld_coefficient_mJ_per_K2_per_mol_of_atoms": 1.57, "density_g_per_cm3": 4.34, "volume_Å3_per_atom": 32.35, "magnetic_order": "ferromagnetic", "kind_of_order_is_decided_in_this_method": false, "net_moment_μB_per_formula_unit": 0.2, "formation_energy_with_spin_orbit_eV_per_atom": -0.326, "band_gap_with_spin_orbit_eV": 0.0, "states_at_fermi_level_with_spin_orbit_per_eV_per_atom": 0.67, "dimensions_of_bonding": 3, "is_polar": false, "nearest_neighbours_Å": {"Ni–Ni": 2.3, "Sr–Ni": 3.12, "Sr–Sb": 3.5}, "neighbours": {"Sr1": "4 Ni at 3.39 Å, 8 Sr at 3.69 Å and 2 Sb at 3.85 Å", "Sr2": "3 Ni (2 at 3.12 and 1 at 3.37 Å), 2 Sb at 3.50 Å and 4 Sr (2 at 3.69, 1 at 3.93 and 1 at 4.02 Å)", "Ni": "1 Ni at 2.30 Å and 8 Sr (4 at 3.12, 2 at 3.37 and 2 at 3.39 Å)", "Sb": "10 Sr (8 at 3.50 and 2 at 3.85 Å)"}, "lowest_mixture_of_other_formulas": [{"formula": "Sr2Ni3", "space_group": "P-3m1", "share_of_atoms": 0.417, "formation_energy_eV_per_atom": -0.048, "structure_is_from": "OQMD"}, {"formula": "Sr5Sb3", "space_group": "P6_3/mcm", "share_of_atoms": 0.333, "formation_energy_eV_per_atom": -1.216, "structure_is_from": "the Materials Project"}, {"formula": "Sr", "share_of_atoms": 0.25}], "energy_above_that_mixture_meV_per_atom": 100}, "notes_on_the_results": {"notes": ["The formation energy is relative to fcc Sr (ferromagnetic in r²SCAN, unlike the real metal; the moments lower that metal by about 8 meV per Sr atom), ferromagnetic fcc Ni and rhombohedral Sb.", "The magnetic order is undecided, since no order with opposed spins was tried. DFT often gives a metal weak moments that the real one lacks, so this one's may not be real."]}, "run_times": {"relaxation_and_ground_state": ["The learned potential PET-OMat, first guess at the structure, which DFT may not use (16 atoms): 7 s on 4 vCPUs (Intel Xeon).", "r²SCAN single point, 7 runs (16 atoms): from 11 s (75 k-points, light settings) to 2.7 min (200 k-points, spin-polarised) on 4 vCPUs, summing to 5.2 min.", "r²SCAN relaxation (16 atoms, 75 k-points, spin-polarised, 4 steps): 28 s on 16 vCPUs (AMD EPYC).", "r²SCAN relaxation (16 atoms, 75 k-points, 4 steps): 34 s on 4 vCPUs (Intel Xeon Platinum 8375C).", "r²SCAN single point with band energies (16 atoms, 200 k-points, bands at 61 k-points, spin-polarised): 45 s on 16 vCPUs (AMD EPYC).", "r²SCAN single point with band energies (16 atoms, 200 k-points, bands at 61 k-points, spin-polarised): 3.6 min on 4 vCPUs (Intel Xeon 6975P-C).", "r²SCAN single point with density of states (16 atoms, 75 k-points, 600-point k-mesh for the density of states, spin-polarised): 26 s on 16 vCPUs (AMD EPYC).", "r²SCAN+SOC single point with density of states (16 atoms, 75 k-points, 600-point k-mesh for the density of states): 8 s on one H100 GPU.", "Together these used 65 vCPU-minutes and 8 s of an H100."]}}